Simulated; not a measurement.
{"formula": "FeMoO4", "space_group": "P2/c", "property": "surface energy and band edges", "of": {"face": "(0 0 1)", "termination": "O, with O at 0.83 Å beneath it as cut"}, "method": {"name": "r²SCAN+U (U = 2.5 eV on Fe and 2.7 eV on Mo) on a slab", "program": "dft"}, "notes": ["Those differ slightly, which adds to the error of any difference between the runs, and can by itself fail a check.", "The cut isn't flat, but goes round some atoms.", "The cut breaks 14.8 Fe–O (2.04 to 2.14 Å) and 7.4 Mo–O (2.17 Å) bonds per nm², for the two new faces together.", "In the slab, the orbitals that have a U started from the crystal's own filling. The free atoms were slightly shaken. The outer ions' other fillings weren't searched, and one may lie lower.", "The slab is bare and stoichiometric. A learned potential (PET-OMat) chose its cut and starting positions, from which r²SCAN+U relaxed it.", "The remaining notes are on the crystal's structure and ground state.", "In our tests on oxides, the gap in r²SCAN with a U missed measured ones by 0.5 eV on average, and was about as often too wide as too narrow.", "r²SCAN+U can choose the wrong magnetic order, or give one to a crystal that really has none."], "caution": "Some of these results are doubtful; see the notes after them.", "values": {"surface_energy_J_per_m2": null, "ionisation_energy_eV": null, "electron_affinity_eV": null}, "structure": {"cell": {"a": 4.75, "b": 5.691, "c": 4.95, "beta": 90.4}, "sites": [["Fe", "2e", 0, 0.177, 0.25], ["Mo", "2f", 0.5, 0.6863, 0.25], ["O", "4g", 0.2452, 0.1237, 0.8952], ["O", "4g", 0.2871, 0.3909, 0.437]], "relaxed_in": "r²SCAN+U (U = 2.5 eV on Fe and 2.7 eV on Mo)", "starting_structure": "a calculated one from the Materials Cloud three-dimensional crystals database, as copied in the data set Massive Atomic Diversity", "slab": {"atoms": 72, "thickness_A": 14.8, "surface_cell": {"a": 5.69, "b": 9.5, "gamma": 90.0}}}, "ground_state": {"method": "r²SCAN+U", "program": "dft", "energy_above_hull_meV_per_atom": 10, "magnetic_order": "antiferromagnetic"}, "notes_on_the_results": {"notes": ["The slab, or the cell that it's set against, may not have kept the crystal's state of spins and orbitals. So its figures are unreliable, and none is given as a value."], "on_the_method": {"known_error": "None applies, since it gives no value."}}, "run_times": {"this_property": ["The learned potential PET-OMat, first guess at the structure, which DFT may not use (24 atoms): 11 s on 4 vCPUs (AMD EPYC).", "The learned potential PET-OMat, screening and relaxations of candidate slabs, 4 runs: from 90 s (at most 96 atoms, 1 face) to 9.6 min (at most 200 atoms, 4 faces) on 16 vCPUs, summing to 20 min.", "r²SCAN+U relaxation in a fixed cell, 7 runs (spin-polarised): from 2.5 min (24 atoms, 60 k-points, 7 steps) to 13 min (48 atoms, 8 k-points, cell with vacuum, 22 steps) on 16 vCPUs (AMD EPYC), summing to 50 min.", "r²SCAN+U single point, 9 runs (spin-polarised): from 19 s (24 atoms, 75 k-points) to 4.9 min (72 atoms, 15 k-points, cell with vacuum) on 16 vCPUs (AMD EPYC), summing to 13 min.", "r²SCAN+U single point with band energies (72 atoms, 15 k-points, bands at 22 k-points, spin-polarised, cell with vacuum): 6.9 min on 16 vCPUs (AMD EPYC).", "r²SCAN+U single point with band energies (24 atoms, 30 k-points, bands at 1 k-point, spin-polarised): 24 s on 4 vCPUs (AMD EPYC).", "HSE06 single point with band energies (24 atoms, 30 k-points, bands at 2 k-points, spin-polarised): 1.7 min on 16 vCPUs (AMD EPYC).", "PBEsol+U single point, 2 runs (24 atoms, 12 k-points, spin-polarised): 13 s each on 4 vCPUs (AMD EPYC).", "PBEsol+U search for the lowest filling of the orbitals (24 atoms, 12 k-points, spin-polarised, light settings): 50 s on 4 vCPUs (AMD EPYC).", "HSE06 single point with band energies (24 atoms, 30 k-points, bands at 2 k-points, spin-polarised): 4.5 min on 16 vCPUs (AMD EPYC).", "HSE06 single point (48 atoms, 6 k-points, spin-polarised, cell with vacuum): 88 min on 16 vCPUs (AMD EPYC).", "r²SCAN+U relaxation in a fixed cell, with its SCF unconverged (72 atoms, 8 k-points, spin-polarised, cell with vacuum): 36 min on 16 vCPUs (AMD EPYC).", "r²SCAN+U relaxation in a fixed cell (72 atoms, 8 k-points, spin-polarised, cell with vacuum, 9 steps): 2.2 h on 32 vCPUs (AMD EPYC).", "Together these used 129 vCPU-hours.", "These runs were for 4 cuts of its faces together."]}}